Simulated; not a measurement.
{"formula": "CaSbO2Cl", "space_group": "Cmcm", "property": "Bader charges", "method": {"name": "r²SCAN, with Bader's analysis of the density", "program": "our DFT code", "known_error": "In our tests on over 100 crystals, our DFT code's and VASP's mean charges of an element differed by 0.01 e in the median, and by about 0.3 e at most, in perchlorates, where our DFT code's match a calculation with all the electrons."}, "notes": ["A Bader charge is not an oxidation state: in a salt it's usually smaller, and in an alloy it also counts how the atoms share the space.", "Our own script averages the atoms' charges, and gives any maximum of the density on a bond between two like atoms of a non-metal or metalloid to those atoms.", "The values leave out spin–orbit coupling.", "The remaining notes are on the crystal's structure and ground state.", "The gap in r²SCAN is typically 20 to 30% too narrow, by our tests."], "caution": "The crystal's structure or ground state is in some doubt; see the notes after the results.", "structure": {"cell": {"a": 5.518, "b": 11.613, "c": 5.377}, "sites": [["Ca", "4c", 0, 0.1104, 0.25], ["Sb", "4c", 0, 0.4182, 0.25], ["O", "8e", 0.2683, 0, 0], ["Cl", "4c", 0, 0.758, 0.25]], "relaxed_in": "r²SCAN", "starting_structure": "a calculated one from the Open Quantum Materials Database"}, "values": {"mean_charges_e": {"Ca": 1.63, "Sb": 1.9, "O": -1.35, "Cl": -0.83}, "mean_basin_volumes_Å3": {"Ca": 12.9, "Sb": 17.9, "O": 13.5, "Cl": 28.5}}, "ground_state": {"method": "r²SCAN", "program": "our DFT code", "energy_above_hull_meV_per_atom": 11, "magnetic_order": "none"}, "notes_on_the_results": {"notes": ["The remaining notes are on the crystal's structure and ground state.", "The crystal lies 11 meV per atom above another structure of this formula, one from OQMD in space group P2_1/m."]}, "run_times": {"this_property": ["Our DFT code, r²SCAN single point with Bader charges (10 atoms, 240 k-points): 23 s on 4 vCPUs (Intel Xeon)."]}}